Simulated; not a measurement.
{"formula": "PrPtSn", "space_group": "Pnma", "property": "Mössbauer parameters", "of": {"nucleus": "119Sn"}, "method": {"name": "r²SCAN", "program": "our DFT code", "known_error": "In our tests its isomer shifts missed 27 measured ones by 0.12 mm/s on average, and its splittings were typically a quarter off, and too large for tin(II)."}, "notes": ["The parameters are for atoms at rest. Velocities are for the γ ray of 23.87 keV. The splitting has the sign of eQVzz, for the excited level's tabulated quadrupole moment Q of −132 mb (Stone, IAEA, INDC(NDS)-0833, 2021).", "The isomer shift is against CaSnO₃ or SnO₂, from the density at the nucleus by a straight line that is fitted to the measured shifts of 27 sites. How well it ranks similar crystals hasn't been tested. Any hyperfine field from the 4f moments of Pr is left out.", "Spin–orbit coupling is left out, which can move the gradients at and beside Pt and Sn. In our tests it moved some heavy elements' by next to nothing, and Bi's in Bi₂Se₃ by over half.", "The remaining notes are on the crystal's structure and ground state.", "Pr is calculated as trivalent, with its 4f electrons held in the core, so their moment and levels are left out. Its PAW file is pslibrary's, regenerated with an added f projector that was set by agreement with VASP.", "The ground state's values with spin–orbit coupling are our DFT code's without it, plus the changes that VASP finds in r²SCAN, since our DFT code can't add it with our PAW files that hold 4f electrons in the core."], "values": {"sites": {"Sn": {"isomer_shift_mm_per_s": 1.69, "quadrupole_splitting_mm_per_s": -0.68, "Vzz_1e21_V_per_m2": 8.15, "asymmetry": 0.14, "Vzz_axis": "at 84° to its shortest bond (to Pt)"}}}, "structure": {"cell": {"a": 7.531, "b": 4.648, "c": 8.08}, "sites": [["Pr", "4c", 0.0132, 0.25, 0.1951], ["Pt", "4c", 0.2927, 0.25, 0.9093], ["Sn", "4c", 0.1761, 0.25, 0.5842]], "relaxed_in": "r²SCAN", "starting_structure": "a calculated one from the Materials Project"}, "ground_state": {"method": "r²SCAN", "program": "our DFT code", "energy_above_hull_meV_per_atom": 0, "magnetic_order_without_4f_moments": "none"}, "notes_on_the_results": {"notes": ["By Löwdin's projections, Sn's valence shell holds 1.39 s and 3.01 p electrons, of which the p orbital along the axis of Vzz holds 0.96 electrons, and the two across it 1.03 each on average. These counts move charge from anions to cations, so they compare only between sites with like neighbours, and to about 0.03 electron. In our tests an imbalance of under 0.2 electron followed the gradient poorly. In a few test crystals an s electron was worth about +3.6 mm/s of shift, and a p electron −0.4."]}, "run_times": {"this_property": ["Our DFT code, r²SCAN single point with electric field gradients, 2 runs (12 atoms): 13 s (320 k-points) and 22 s (640 k-points) on 16 vCPUs (AMD EPYC).", "Our DFT code, r²SCAN single point (12 atoms, 320 k-points): 16 s on 16 vCPUs (AMD EPYC).", "Together these used 14 vCPU-minutes."]}}